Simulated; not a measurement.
{"formula": "In2UBr4F2", "space_group": "C2/m", "property": "Bader charges", "method": {"name": "r²SCAN+rVV10, with Bader's analysis of the density", "program": "our DFT code", "known_error": "In our tests on over 100 crystals, our DFT code's and VASP's mean charges of an element differed by 0.01 e in the median, and by about 0.3 e at most, in perchlorates, where our DFT code's match a calculation with all the electrons."}, "notes": ["A Bader charge is not an oxidation state: in a salt it's usually smaller, and in an alloy it also counts how the atoms share the space.", "Our own script averages the atoms' charges, and gives any maximum of the density on a bond between two like atoms of a non-metal or metalloid to those atoms.", "The values leave out spin–orbit coupling.", "The remaining notes are on the crystal's structure and ground state.", "A partly filled 5f shell has several states in r²SCAN, and a calculation can end in one that is up to 0.1 eV per atom above the lowest, with another gap and another ranking of the magnetic orders.", "The ground state's moments on uranium are the spins alone, without the orbital moments that spin–orbit coupling brings. The real moments on uranium, and their order, may be quite different, or they may vanish.", "r²SCAN puts the filled 5f levels of uranium too high and the empty ones too low, so the real gap may be much wider than r²SCAN's, as it was by 1.5 to 2 eV in our tests of three dioxides.", "With spin–orbit coupling a gap in r²SCAN+rVV10 is usually too narrow, so it needn't be nearer the real one than the gap without.", "r²SCAN+rVV10 can choose the wrong magnetic order, or give one to a crystal that really has none."], "caution": "The crystal's structure or ground state is in some doubt; see the notes after the results.", "values": {"mean_charges_e": {"In": 0.78, "U": 2.47, "Br": -0.66, "F": -0.69}, "mean_basin_volumes_Å3": {"In": 30.5, "U": 19.2, "Br": 35.4, "F": 16.6}}, "structure": {"cell": {"a": 11.648, "b": 7.86, "c": 5.613, "beta": 97.02}, "sites": [["In", "4i", 0.3298, 0, 0.7085], ["U", "2a", 0, 0, 0], ["Br", "8j", 0.1182, 0.2579, 0.771], ["F", "4i", 0.1357, 0, 0.2717]], "relaxed_in": "r²SCAN+rVV10", "starting_structure": "a calculated one from the Alexandria database"}, "ground_state": {"method": "r²SCAN+rVV10", "program": "our DFT code", "energy_above_hull_meV_per_atom": 85, "magnetic_order": "ferromagnetic", "kind_of_order_is_decided_in_this_method": false}, "notes_on_the_results": {"notes": ["The remaining notes are on the crystal's structure and ground state.", "The crystal's strongest bonds, judged by their lengths, formed layers before its relaxation, and now form a three-dimensional network.", "The magnetic order is undecided, since the lowest states are too close to rank with confidence.", "The gap depends on the order: in r²SCAN+rVV10 and on the same k-points, another state, with opposed spins and no net moment, has a gap that is 0.05 eV wider."]}, "run_times": {"this_property": ["Our DFT code, r²SCAN+rVV10 single point with Bader charges (9 atoms, 180 k-points, spin-polarised): 37 s on 16 vCPUs (Intel Xeon)."]}}